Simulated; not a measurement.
{"formula": "SrAg9Sn2", "space_group": "R-3m", "property": "Bader charges", "method": {"name": "r²SCAN, with Bader's analysis of the density", "program": "our DFT code", "known_error": "In our tests on over 100 crystals, our DFT code's and VASP's mean charges of an element differed by 0.01 e in the median, and by about 0.3 e at most, in perchlorates, where our DFT code's match a calculation with all the electrons."}, "notes": ["Sites are numbered by element in the order of the structure's list, and are given only where an element's atoms differ by 0.05 e or more.", "A Bader charge is not an oxidation state: in a salt it's usually smaller, and in an alloy it also counts how the atoms share the space.", "Our own script averages the atoms' charges, and gives any maximum of the density on a bond between two like atoms of a non-metal or metalloid to those atoms.", "Electrons between the atoms, as in an electride, count as an atom's unless the density has a maximum there.", "The values leave out spin–orbit coupling."], "values": {"mean_charges_e": {"Sr": 1.44, "Ag": -0.18, "Sn": 0.1}, "charges_of_unlike_sites_e": {"Ag1": -0.09, "Ag2": -0.28, "Ag3": -0.17}, "mean_basin_volumes_Å3": {"Sr": 19.5, "Ag": 19.8, "Sn": 26.1}}, "structure": {"cell": {"a": 5.637, "c": 27.194}, "sites": [["Sr", "3a", 0, 0, 0], ["Ag", "3b", 0, 0, 0.5], ["Ag", "6c", 0, 0, 0.3342], ["Ag", "18h", 0.1643, 0.8357, 0.2481], ["Sn", "6c", 0, 0, 0.1455]], "relaxed_in": "r²SCAN", "starting_structure": "a calculated one from the Alexandria database"}, "ground_state": {"method": "r²SCAN", "program": "our DFT code", "energy_above_hull_meV_per_atom": 105, "magnetic_order": "none"}, "run_times": {"this_property": ["Our DFT code, r²SCAN single point with Bader charges (12 atoms, 392 k-points): 18 s on 4 vCPUs (AMD EPYC)."]}}